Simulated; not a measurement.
{"formula": "Hf2Al3", "space_group": "P4/m", "property": "relaxed structure and formation energy", "method": {"name": "r²SCAN", "program": "dft", "known_error": "On alloys and other crystals with few anions or none in our tests, it missed measured formation enthalpies by 0.05 eV per atom and volumes by 1.5% on average. Its competing phases and elements may have used any of our builds. Put on one zero, their energies agreed within 0.13 meV per atom in nine of ten, but about one magnetic run in fifty ended in another state."}, "notes": ["A learned potential took the relaxation's first steps, and DFT finished it. No distortion of lower symmetry was looked for, except any that an order of spins or orbitals brings, so the crystal may be unstable against one.", "The values with spin–orbit coupling rest on a further run, with no atom moved. All the others leave it out.", "The hull is built from a list of measured and predicted phases of these elements, in the same method. Most of those were relaxed by a learned potential and then loosely by DFT, which in a few left the potential's cell as it was.", "In our tests the cohesive energies of 22 transition metals missed by 0.4 eV per atom on average, and a compound carries its elements' errors in proportion.", "The states at the Fermi level are averaged over about 0.1 eV.", "A label such as Al1 counts that element's sites, in the structure's order.", "The formation energy is relative to hcp Hf and fcc Al."], "structure": {"cell": {"a": 6.571, "c": 4.17}, "sites": [["Hf", "4j", 0.1955, 0.3758, 0], ["Al", "1a", 0, 0, 0], ["Al", "1d", 0.5, 0.5, 0.5], ["Al", "4k", 0.1005, 0.6905, 0.5]], "relaxed_in": "r²SCAN", "before_relaxation": {"source": "a guess, made by putting other elements into a structure that a learned potential had relaxed, and scaling its cell", "space_group": "P4/m", "cell": {"a": 6.578, "c": 4.186}, "sites": [["Hf", "4j", 0.1969, 0.3797, 0], ["Al", "1a", 0, 0, 0], ["Al", "1d", 0.5, 0.5, 0.5], ["Al", "4k", 0.1016, 0.6905, 0.5]]}}, "values": {"formation_energy_eV_per_atom": -0.443, "energy_above_hull_meV_per_atom": 57, "cohesive_energy_eV_per_atom": 5.14, "band_gap_eV": 0.0, "states_at_fermi_level_per_eV_per_atom": 0.47, "unenhanced_sommerfeld_coefficient_mJ_per_K2_per_mol_of_atoms": 1.11, "density_g_per_cm3": 8.08, "volume_Å3_per_atom": 18.0, "magnetic_order": "none", "formation_energy_with_spin_orbit_eV_per_atom": -0.443, "band_gap_with_spin_orbit_eV": 0.0, "states_at_fermi_level_with_spin_orbit_per_eV_per_atom": 0.48, "dimensions_of_bonding": 3, "is_polar": false, "nearest_neighbours_Å": {"Hf–Al": 2.78, "Al–Al": 2.83}, "neighbours": {"Hf": "9 Al at 2.78 to 3.00 Å and 3 Hf (1 at 3.04 and 2 at 3.06 Å) [cuboctahedron]", "Al1": "4 Hf at 2.78 Å and 8 Al at 2.99 Å [cuboctahedron]", "Al2": "4 Al at 2.91 Å and 8 Hf at 3.00 Å [cuboctahedron]", "Al3": "6 Al at 2.83 to 3.02 Å and 6 Hf (2 at 2.86, 2 at 2.88 and 2 at 3.00 Å) [cuboctahedron]"}, "lowest_mixture_of_other_formulas": [{"formula": "Hf6Al7", "space_group": "R-3m", "share_of_atoms": 0.52, "formation_energy_eV_per_atom": -0.489, "structure_is_from": "Alexandria"}, {"formula": "HfAl2", "space_group": "P6_3/mmc", "share_of_atoms": 0.48, "formation_energy_eV_per_atom": -0.512, "structure_is_from": "the Materials Project"}], "energy_above_that_mixture_meV_per_atom": 57}, "measured": ["Measured on Hf2Al3 (Fdd2): density 8.036 g/cm³ (X-ray)."], "notes_on_the_results": {"notes": ["Another structure of this formula, one from the Materials Project in space group Fdd2, lies 37 meV per atom below the crystal. That structure has a formation energy of −0.480 eV per atom and 17.9 Å³ per atom, and is listed with 10 atoms in its primitive cell. On its own mesh of k-points, that structure's gap is zero in r²SCAN. The Materials Project or the COD lists a sample in that space group.", "No lower state came from starting with parallel or opposed spins."]}, "run_times": {"relaxation_and_ground_state": ["The learned potential PET-MAD, first guess at the structure, which DFT may not use (10 atoms): 17 s on 4 vCPUs (Intel Xeon).", "r²SCAN single point, 7 runs (10 atoms): from 10 s (180 k-points, light settings) to 33 s (504 k-points) on 4 vCPUs (Intel Xeon), summing to 2.1 min.", "r²SCAN single point, 5 runs (spin-polarised, light settings): from 4 s (20 atoms, 96 k-points) to 8 s (10 atoms, 180 k-points) on 16 vCPUs (AMD EPYC), summing to 27 s.", "r²SCAN relaxation, 2 runs (10 atoms): 4 s (192 k-points, 5 steps) and 14 s (504 k-points, 4 steps) on 16 vCPUs.", "r²SCAN single point with band energies (10 atoms, 250 k-points, bands at 176 k-points): 6 s on 16 vCPUs (AMD EPYC).", "r²SCAN single point with density of states (10 atoms, 128 k-points, 1,024-point k-mesh for the density of states): 5 s on 16 vCPUs (AMD EPYC).", "r²SCAN+SOC single point with density of states (10 atoms, 128 k-points, 1,024-point k-mesh for the density of states): 12 s on 16 vCPUs (AMD EPYC).", "Together these used 28 vCPU-minutes."]}}